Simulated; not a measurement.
{"formula": "CoAs3", "space_group": "Im-3", "property": "the elastic constants, and the bulk, shear and Young's moduli", "method": {"name": "small strains, starting from the crystal as relaxed in AM05", "program": "VASP 6.6.1", "run_in": "AM05", "as_run": ["VASP strained the relaxed crystal, in AM05."], "in_general": "The cell is strained slightly along each independent direction, its atoms are relaxed, and the elastic constants are read from the stresses, in the ground state's own method and magnetic order. The moduli are Hill's means for a dense polycrystal at 0 K. They say how a perfect crystal gives at first, and nothing of when it yields or breaks. Our DFT code, VASP or ABINIT gives the forces and stresses, and our own scripts fit the constants to them. Outside our DFT code they also relax the atoms, and they correct VASP's stress for its cutoff."}, "notes": ["VASP strained the relaxed crystal, in AM05."], "values": {"bulk_modulus_in_GPa": 129, "shear_modulus_in_GPa": 92, "Young's_modulus_in_GPa": 223}, "structure": {"cell": {"a": 8.139}, "sites": [["Co", "8c", 0.25, 0.25, 0.25], ["As", "24g", 0, 0.1524, 0.3412]], "relaxed_in": "AM05", "starting_structure": "a measured one from the Crystallography Open Database"}, "notes_on_the_results": {"notes": ["Elastic constants in GPa (atoms relaxed under strains of about 2%): C₁₁ = 272, C₁₂ = 58.2, C₄₄ = 83.5.", "A polycrystal, by Hill's mean: bulk modulus 129 GPa, shear modulus 92.2 GPa, Young's modulus 223 GPa, Poisson's ratio 0.21."]}, "run_times": {"this_calculation": ["The learned potential PET-OMat, finite-difference Hessian to precondition DFT's relaxation, 2 runs (16 atoms): 9 to 10 s each on 4 vCPUs (AMD EPYC).", "VASP, AM05 relaxation in a fixed cell for the elastic constants, 2 runs (16 atoms, 8×8×8 k-mesh, 3 steps): 18 to 23 min each on 32 vCPUs (Intel Xeon).", "Together these used 22 vCPU-hours."]}}